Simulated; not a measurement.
{"formula": "RaP3", "space_group": "C2/m", "property": "refractive index and optical absorption", "method": {"name": "r²SCAN+rVV10 by independent particles, moved to HSE06's gap, without excitons, local fields, phonons or spin–orbit coupling", "program": "dft", "known_error": "In our tests on 54 crystals with direct gaps over 1.2 eV, it missed the refractive index measured below the gap by 3% on average, while Abbe numbers were about a quarter too high, and absorption near the edge was often only half the measured."}, "notes": ["The onsets share the error of HSE06's gap. In our tests on 150 semiconductors to which it gave 1 to 4 eV, HSE06 missed the measured gap by 0.3 eV on average, and was up to about 1 eV too narrow in ionic ones.", "The remaining notes are on the crystal's structure and ground state.", "Nearly all the compounds of Ra from which the hull is built are copies of like elements' compounds, so a missing competing phase is likelier than usual."], "caution": "The crystal's structure or ground state is in some doubt; see the notes after the results.", "values": {"refractive_index_at_long_wavelengths": 2.92, "electronic_permittivity": 8.51, "refractive_index_at_589_nm": 3.51, "refractive_index_at_589_nm_by_polarisation": {"perpendicular to the bc plane": 3.26, "along b": 3.54, "along c": 3.73}, "birefringence_at_long_wavelengths": 0.225, "birefringence_at_589_nm": 0.468, "abbe_number": null, "onset_of_direct_absorption_at_1_per_μm_eV": 1.89, "onset_above_band_gap_eV": 0.62, "onset_of_direct_absorption_at_10_per_μm_eV": 2.26, "direct_absorption_at_589_nm_per_μm": 5.7, "efficiency_of_an_ideal_solar_cell_0.5_μm_thick_by_direct_absorption_percent": 20.9}, "structure": {"cell": {"a": 11.943, "b": 7.742, "c": 4.873, "beta": 112.39}, "sites": [["Ra", "4i", 0.1735, 0, 0.31], ["P", "4i", 0.4114, 0, 0.0271], ["P", "8j", 0.0807, 0.2694, 0.7067]], "relaxed_in": "r²SCAN+rVV10", "starting_structure": "a guess, made by putting other elements into another crystal's structure, with its cell estimated from like compounds, by learned potentials and a fit to DFT's volumes"}, "ground_state": {"method": "r²SCAN+rVV10", "program": "dft", "energy_above_hull_meV_per_atom": 0, "magnetic_order": "none"}, "notes_on_the_results": {"notes": ["Every transition is moved up by 0.41 eV, which makes the least direct gap 1.36 eV, as in HSE06. The band gap in HSE06 is 1.27 eV, and without phonons nothing is absorbed between the two.", "The transition across r²SCAN+rVV10's least direct gap, at Γ, is forbidden or nearly so: its Kane energy 2|p|²/m is under 0.01 eV. The first transition at that point whose mean Kane energy is 1 eV or more lies 0.76 eV higher.", "Direct absorption that is under 1 per μm, but can still matter in a thick piece, begins at the least direct gap of 1.36 eV.", "Some polarisation reaches 1 per μm at 1.45 eV, and at 2.15 eV all of them do, a spread of 0.70 eV. The first polarisation lies at 26° from c and the last at 34° from a, 77° apart.", "Up to 8 eV, the mean ε₂, smoothed by 0.1 eV, has a peak of 12 at 4.8 eV.", "Light of 589 nm lies above the direct gap, so the index there is the real part of a complex one, which we haven't tested and which can change fast with the wavelength. The mean index doesn't rise from 656 nm to 486, where it is 3.33 and 3.29, so it has no Abbe number.", "Sunlight (AM1.5G) offers 36.7 mA/cm² above the band gap of 1.27 eV, of which a film 500 nm thick on a mirror, with no reflection at its front, absorbs 23.5 by direct transitions. With only the radiative loss of a perfect absorber with that gap, a film's efficiency would be 20.9%.", "The remaining notes are on the crystal's structure and ground state.", "At its size, the gap in r²SCAN+rVV10 is typically 20 to 40% too narrow, by our tests, and can be under half the real one."]}, "run_times": {"this_property": ["HSE06 single point with band energies (8 atoms, 75 k-points, bands at 8 k-points): 16 s on 16 vCPUs (AMD EPYC).", "r²SCAN+rVV10 single point with independent-particle optics, 2 runs (8 atoms, 175 k-points): 20 s (1 k-point for the optics, 23 empty bands) and 3.3 min (49 empty bands, k·p interpolation between the k-points) on 4 vCPUs (AMD EPYC).", "Together these used 19 vCPU-minutes."]}}